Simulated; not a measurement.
{"formula": "Co3Sn2", "space_group": "Pnma", "property": "surface energy and work function", "of": {"face": "(1 0 0)", "termination": "Sn, with Co at 0.22 Å beneath it as cut"}, "method": {"name": "r²SCAN on a slab", "program": "dft", "known_error": "In our r²SCAN tests on four faces of Fe and Ni, work functions were 0.25 to 1.0 eV too low, and Fe's mean surface energy matched measurement; other magnets' are untested."}, "notes": ["The slab was started in the crystal's magnetic order, and no other was tried at the face.", "The surface stress is rough: in our test on one face of a metal, it went from 0.8 to 1.9 N/m with the mesh and the thickness.", "The moments are sizes, for each element's outermost atoms, however deep those lie. Each is within a sphere whose radius is about 0.4 of its atom's shortest bond, so a change in that bond at the face changes the value by that alone.", "The cut breaks 28.1 Co–Sn (2.57 to 2.72 Å), 9.4 Co–Co (2.55 Å) and 4.7 Sn–Sn (3.13 Å) bonds per nm², for the two new faces together.", "The slab is bare and stoichiometric. A learned potential (PET-OMat) chose its cut and starting positions, from which r²SCAN relaxed it. A reconstruction may have been missed, and no other thickness was tried.", "The values leave out spin–orbit coupling.", "The remaining notes are on the crystal's structure and ground state.", "r²SCAN puts the magnetic metals Cr, Fe and Co too low in energy beside many of their compounds, so one that has been made can seem unstable, most of all where that element is among its competing phases. r²SCAN puts grey tin, the reference for Sn, about 0.1 eV per atom too far below white tin, the metal (against the real difference in Mehl et al., arXiv:2010.07168). So a metal's formation energy can be about 0.1 eV too high for each Sn atom, as our fit to measured intermetallics also finds, with a wide scatter. That changes its energy above the hull only where elemental Sn is a competing phase.", "r²SCAN can give a metal moments that are too large, or that the real one lacks, and can choose the wrong order."], "structure": {"cell": {"a": 7.166, "b": 5.12, "c": 8.333}, "sites": [["Co", "4c", 0.0877, 0.25, 0.1212], ["Co", "8d", 0.2239, 0.51, 0.8788], ["Sn", "4c", 0.3948, 0.25, 0.651], ["Sn", "4c", 0.4433, 0.25, 0.0969]], "relaxed_in": "r²SCAN", "starting_structure": "a calculated one from the Materials Project", "slab": {"atoms": 40, "thickness_A": 14.3, "surface_cell": {"a": 5.12, "b": 8.33, "gamma": 90.0}}}, "values": {"surface_energy_J_per_m2": 1.27, "work_function_eV": 4.66, "tensile_surface_stress_averaged_over_directions_N_per_m": 2.3, "outer_atoms_move_out_from_slab_middle_A": {"Sn": 0.06}, "moment_within_spheres_of_topmost_atoms_μB": {"Co": 1.81}, "their_moment_within_spheres_in_the_crystal_μB": {"Co": 1.3}}, "ground_state": {"method": "r²SCAN", "program": "dft", "energy_above_hull_meV_per_atom": 96, "magnetic_order": "ferromagnetic"}, "run_times": {"this_property": ["The learned potential PET-OMat, first guess at the structure, which DFT may not use (20 atoms): 13 s on 4 vCPUs (AMD EPYC).", "The learned potential PET-OMat, screening and relaxations of candidate slabs, 3 runs (at most 96 atoms): from 53 s (1 face) to 2.1 min (12 faces) on 16 vCPUs (Intel Xeon), summing to 4.2 min.", "r²SCAN relaxation in a fixed cell, 4 runs (40 atoms, spin-polarised, cell with vacuum): from 4.3 min (32 k-points, 8 steps) to 16 min (48 k-points, 11 steps) on 16 vCPUs, summing to 38 min.", "r²SCAN single point, 7 runs (spin-polarised): from 88 s (20 atoms, 704 k-points) to 5.1 min (40 atoms, 88 k-points, cell with vacuum) on 16 vCPUs (AMD EPYC), summing to 19 min.", "Together these used 16 vCPU-hours.", "These runs were for 4 cuts of its faces together."]}}